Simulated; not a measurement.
{"formula": "Na7Co2O6", "space_group": "C2/c", "property": "relaxed structure and ground state", "method": {"name": "PBE0", "program": "dft", "in_general": "The crystal is relaxed with density functional theory in a plane-wave PAW code, using PBE0, a hybrid functional with a quarter of exact exchange, with spin. DFT starts from a learned potential's guess (PET-MAD or PET-OMat) where that lies near the starting structure, and from the starting structure too where the guess goes far. A few collinear magnetic orders are tried wherever a moment survives, and the relaxation keeps the starting symmetry unless such an order lowers it. All this is at 0 K, for perfectly ordered crystals, without zero-point energy, spin–orbit coupling, a Hubbard U or long-range dispersion forces. Here r²SCAN relaxes each crystal first and searches its magnetic orders. PBE0 then relaxes it again on a coarser k-mesh, and its energy is corrected to the usual mesh by the change that r²SCAN shows between the two. In HSE06, where we tested it, that leaves an error of about 2 meV per atom in an insulator, and up to 20 in a metal. Where both functionals give a crystal no moments and a gap of over 0.15 eV, and r²SCAN shows that the coarser mesh displaces its structure, that is corrected in the same way.", "caveats": ["The hcp Co that was compared keeps the crystal's symmetry. In our tests in HSE06, a state of its d orbitals with lower symmetry lay up to 0.11 eV per atom below that, though still above fcc Co."]}, "notes": ["The hcp Co that was compared keeps the crystal's symmetry. In our tests in HSE06, a state of its d orbitals with lower symmetry lay up to 0.11 eV per atom below that, though still above fcc Co."], "caution": "Some of these results are doubtful; see the notes after them.", "values": {"volume_Å3_per_atom": 14.31, "density_g_per_cm3": 2.9, "formation_energy_eV_per_atom": -1.397, "band_gap_eV": 2.73, "least_direct_gap_eV": 3.22, "magnetic_order": "ferrimagnetic", "net_spin_moment_μB_per_formula_unit": 1.0, "largest_atomic_spin_moment_μB": 2.76}, "structure": {"cell": {"a": 14.522, "b": 5.777, "c": 10.596, "beta": 105.04}, "sites": [["Na", "4e", 0, 0.0707, 0.25], ["Na", "8f", 0.0609, 0.3642, 0.6525], ["Na", "8f", 0.1678, 0.4033, 0.406], ["Na", "8f", 0.2242, 0.0331, 0.8034], ["Co", "8f", 0.1233, 0.1185, 0.0384], ["O", "8f", 0.0958, 0.2326, 0.8762], ["O", "8f", 0.1212, 0.2718, 0.1877], ["O", "8f", 0.1729, 0.1696, 0.5809]], "relaxed_in": "PBE0", "starting_structure": "a measured one from the Crystallography Open Database", "before_relaxation": {"space_group": "C2/c", "cell": {"a": 14.603, "b": 5.813, "c": 10.586, "beta": 104.97}, "sites": [["Na", "4e", 0, 0.0718, 0.25], ["Na", "8f", 0.0603, 0.3633, 0.6507], ["Na", "8f", 0.167, 0.4054, 0.4053], ["Na", "8f", 0.2239, 0.0334, 0.806], ["Co", "8f", 0.1238, 0.1159, 0.039], ["O", "8f", 0.0958, 0.2322, 0.8764], ["O", "8f", 0.1205, 0.2742, 0.1872], ["O", "8f", 0.1733, 0.1696, 0.5803]]}}, "measured": ["Measured at an unlisted temperature: a = 14.603 Å, b = 5.813 Å, c = 10.586 Å and β = 104.97° (Sofin et al., Solid State Sciences 6, 1163, 2004; COD 1534980). The relaxed volume is 1.1% smaller. In the measured cell, the relaxed fractional coordinates put every atom within 0.03 Å of its measured place."], "notes_on_the_results": {"notes": ["Relaxed Na₇Co₂O₆: space group C2/c, 30 atoms in the primitive cell, 14.31 Å³ per atom, 2.90 g/cm³", "Neighbours: Na1 has 4 O (2 at 2.34 and 2 at 2.41 Å) [NaO₄, with angles of 87, 99, 121 and 125°]. Na2 and Na3 have 4 O at 2.26 to 2.41 Å [NaO₄, with angles of 89 to 130°]. Na4 has 5 O at 2.41 to 2.68 Å [distorted NaO₅ square pyramid]. Co has 3 O (1 at 1.79 and 2 at 1.82 Å) [CoO₃ trigonal plane]. O1, O2 and O3 have 1 Co at 1.79 to 1.82 Å and 5 Na at 2.26 to 2.68 Å. The shortest Na–Na distance is 2.94 Å, Na–Co 2.94 Å and Co–Co 3.72 Å.", "Formation energy: −1.397 eV per atom, from bcc Na (space group Im-3m), ferromagnetic fcc Co (space group Fm-3m; PBE0 puts this form 130 meV per atom lower than hcp Co) and O₂ molecules.", "Magnetism: ferrimagnetic, with a net moment of 1.00 μB per formula unit (μ₀M = 0.054 T). Spins are opposed in all of the Co–Co pairs at 3.72 Å and in all at 4.25 Å. The moments within atomic spheres, whose radii are about 0.4 of each atom's shortest bond and so grow with it, are Co 2.76 and −2.42; O1 0.30 and −0.16; O2 0.29 and −0.12; O3 0.31 and −0.11 μB. r²SCAN searched the magnetic orders from 12 collinear starts, and its best with opposed spins was then relaxed in PBE0, as were parallel spins. In PBE0 it lies 8.1 meV per Co below them. In r²SCAN itself, the best order with opposed spins lies 11.9 meV per Co below parallel spins.", "This state shifts atoms by up to 0.09 Å, which is averaged out in the structure above. Before that averaging, half of Co has 3 O (1 at 1.82, 1 at 1.86 and 1 at 1.88 Å) and half has 3 O (2 at 1.76 and 1 at 1.78 Å).", "PBE0 began from r²SCAN's result, and ran on a coarser k-mesh. r²SCAN makes this crystal a metal, unlike PBE0, so it can't correct the energy for that mesh, which may leave it off by a few meV per atom.", "r²SCAN had relaxed the crystal to 14.02 Å³ per atom.", "The first relaxation, in r²SCAN, ended with no gap, so PBE0 was also started from the starting structure. That start ended within 4 meV per atom of the first, which is too near to rank them on these k-meshes. The first one's result is given.", "Band gap (PBE0): 2.73 eV, from the top of the valence bands at the zone-boundary point k = (1, 0, 0) in the majority spin to the bottom of the conduction bands at the zone-boundary point k = (1, 0, 0) in the other. The least direct gap within one spin is 3.22 eV, at the zone-boundary point k = (1, 0, −0.5). Here k is in the reciprocal axes of the conventional cell. On this structure r²SCAN has no gap."]}, "run_times": {"this_calculation": ["The learned potential PET-OMat, first guess at the structure, which DFT may not use (30 atoms): 11 s on 4 vCPUs (AMD EPYC).", "r²SCAN single point, 43 runs: from 6 s (30 atoms, 72 k-points, light settings) to 8.7 min (30 atoms, 240 k-points, spin-polarised) on 16 vCPUs, summing to 40 min.", "r²SCAN relaxation (30 atoms, 108 k-points, spin-polarised, 5 steps): 38 s on 16 vCPUs (AMD EPYC).", "r²SCAN+U single point, 2 runs (30 atoms, 24 k-points, spin-polarised): 29 to 62 s each on 16 vCPUs.", "r²SCAN+U search for the lowest filling of the orbitals, 4 runs (30 atoms, 9 k-points, spin-polarised, light settings): 28 s to 7.1 min each on 4 vCPUs (AMD EPYC), summing to 14 min.", "r²SCAN+U single point, 36 runs (spin-polarised): from 11 s (30 atoms, 30 k-points, light settings) to 2.3 min (60 atoms, 60 k-points) on 16 vCPUs, summing to 26 min.", "r²SCAN+U single point, 10 runs (30 atoms, light settings): from 12 s (30 k-points) to 29 s (15 k-points, spin-polarised) on 4 vCPUs (AMD EPYC), summing to 3.4 min.", "PBE0 single point, 8 runs (30 atoms, 30 k-points, spin-polarised): 6.8 to 24 min each on 32 vCPUs, summing to 1.8 h.", "PBEsol+U single point, with its SCF unconverged (30 atoms, 9 k-points, spin-polarised): 5.4 min on 4 vCPUs (AMD EPYC).", "PBEsol+U single point, 10 runs (30 atoms, 9 k-points, spin-polarised): 12 s to 4.6 min each on 4 vCPUs (AMD EPYC), summing to 13 min.", "PBEsol+U search for the lowest filling of the orbitals, 6 runs (30 atoms, 9 k-points, spin-polarised, light settings): 93 s to 10 min each on 4 vCPUs (AMD EPYC), summing to 27 min.", "PBE0 single point, 4 runs (30 atoms, 30 k-points, spin-polarised): 2.4 to 5.4 min each on 32 vCPUs, summing to 14 min.", "PBE0 single point (30 atoms, 36 k-points, spin-polarised): 6.5 min on 16 vCPUs (Intel Xeon).", "PBE0 relaxation, 4 runs (30 atoms, 30 k-points, spin-polarised): from 4.0 min (6 steps) to 14 min (5 steps) on 32 vCPUs, summing to 38 min.", "PBE0 relaxation, 2 runs (30 atoms, 30 k-points, spin-polarised, 11 steps): 65 min to 2.5 h each on 32 vCPUs.", "PBEsol+U single point, 4 runs (30 atoms, 9 k-points, spin-polarised): 15 to 24 s each on 4 vCPUs (AMD EPYC), summing to 76 s.", "r²SCAN single point with band energies, 2 runs (30 atoms, 240 k-points, spin-polarised): 4.4 min (bands at 10 k-points) and 4.4 min (bands at 164 k-points) on 16 vCPUs (Intel Xeon).", "PBE0 single point with band energies (30 atoms, 36 k-points, bands at 2 k-points, spin-polarised): 4.4 min on 32 vCPUs (Intel Xeon).", "Together these used 232 vCPU-hours."]}}